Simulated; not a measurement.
{"formula": "Ag6TeS2", "space_group": "C2/c", "property": "electric field gradients and quadrupole couplings", "method": {"name": "r²SCAN", "program": "dft", "known_error": "In our tests on 74 crystals, 83 quadrupole couplings of various elements lay typically 10% from the measured ones, and within 25% four times in five, though small ones can be far off."}, "notes": ["The gradients are for atoms at rest. Vzz is the tensor's principal value of largest size. A coupling is the size of eQVzz/h, for the isotope's tabulated quadrupole moment Q (Stone, IAEA, INDC(NDS)-0833, 2021). A site's number counts its element's sites in the structure's order.", "Spin–orbit coupling is left out, which can move the gradients at and beside Te. In our tests it moved some heavy elements' by next to nothing, and Bi's in Bi₂Se₃ by over half.", "The remaining notes are on the crystal's structure and ground state.", "r²SCAN puts Cu's and Ag's filled d levels too high, so such a compound's gap is typically 0.6 to 1.1 eV too narrow, and can close."], "caution": "Some of these results are doubtful; see the notes after them.", "values": {"sites": {"Ag1": {"Vzz_1e21_V_per_m2": -13.2, "asymmetry": 0.13}, "Ag2": {"Vzz_1e21_V_per_m2": -13.3, "asymmetry": 0.29}, "Ag3": {"Vzz_1e21_V_per_m2": 9.2, "asymmetry": 0.07}, "Te": {"Vzz_1e21_V_per_m2": -16.6, "asymmetry": 0.81}, "S": {"Vzz_1e21_V_per_m2": 4.09, "asymmetry": 0.99, "isotope": "33S", "quadrupole_coupling_size_MHz": 6.86, "highest_NQR_line_MHz": 3.95}}}, "structure": {"cell": {"a": 14.929, "b": 7.002, "c": 9.158, "beta": 124.72}, "sites": [["Ag", "8f", 0.0924, 0.233, 0.1995], ["Ag", "8f", 0.1076, 0.461, 0.928], ["Ag", "8f", 0.1347, 0.1323, 0.5743], ["Te", "4e", 0, 0.929, 0.25], ["S", "8f", 0.1808, 0.4579, 0.7389]], "relaxed_in": "r²SCAN", "starting_structure": "a calculated one from the Alexandria database"}, "ground_state": {"method": "r²SCAN", "program": "dft", "energy_above_hull_meV_per_atom": 29, "magnetic_order": "none"}, "notes_on_the_results": {"notes": ["By Löwdin's projections, S's p orbital along the axis of Vzz holds 1.60 electrons, and the two across it 1.68 each on average. These counts move charge from anions to cations, so they compare only between sites with like neighbours, and to about 0.03 electron. In our tests an imbalance of under 0.2 electron followed the gradient poorly.", "Where the asymmetry is near 1, Vzz's sign and axis say little."]}, "run_times": {"this_property": ["r²SCAN single point with electric field gradients (18 atoms, 96 k-points): 12 s on 16 vCPUs (AMD EPYC).", "r²SCAN single point (18 atoms, 96 k-points): 18 s on 16 vCPUs (AMD EPYC).", "Together these used 8.0 vCPU-minutes."]}}